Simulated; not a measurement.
{"formula": "Ag6NpCl12", "space_group": "R-3", "property": "electric field gradients and quadrupole couplings", "method": {"name": "r²SCAN+U (U = 1 eV on Np)", "program": "dft", "known_error": "In our tests on 74 crystals, none a known magnet or with a U, 83 quadrupole couplings lay typically 10% from the measured ones, but small ones can be far off, and in four salts with nearly degenerate d orbitals Fe's Mössbauer splittings were mostly 1.6 to 3 times too large."}, "notes": ["The gradients are for atoms at rest. Vzz is the tensor's principal value of largest size. A coupling is the size of eQVzz/h, for the isotope's tabulated quadrupole moment Q (Stone, IAEA, INDC(NDS)-0833, 2021). A site's number counts its element's sites in the structure's order.", "Spin–orbit coupling is left out, which can move the gradients at and beside Np. In our tests it moved some heavy elements' by next to nothing, and Bi's in Bi₂Se₃ by over half.", "The gradients are those of the magnetic state, whose order, uneven filling of the orbitals or slight distortion can give a site a gradient or an asymmetry that the structure's symmetry forbids. Where it makes a site's atoms differ, the largest is given. An NQR line leaves out the hyperfine field of that order, which would split it.", "The remaining notes are on the crystal's structure and ground state.", "The ground state's moments on neptunium are the spins alone, without the orbital moments that spin–orbit coupling brings. The real moments on neptunium, and their order, may be quite different, or they may vanish.", "r²SCAN+U can choose the wrong magnetic order, or give one to a crystal that really has none."], "caution": "Some of these results are doubtful; see the notes after them.", "structure": {"cell": {"a": 11.512, "c": 12.516}, "sites": [["Ag", "18f", 0.0048, 0.2473, 0.6342], ["Np", "3a", 0, 0, 0], ["Cl", "18f", 0.0031, 0.1892, 0.376], ["Cl", "18f", -0.0045, 0.1818, 0.8775]], "relaxed_in": "r²SCAN+U (U = 1 eV on Np)", "starting_structure": "a calculated one from the Alexandria database"}, "values": {"sites": {"Ag": {"Vzz_1e21_V_per_m2": 3.37, "asymmetry": 0.46}, "Np": {"Vzz_1e21_V_per_m2": null}, "Cl1": {"Vzz_1e21_V_per_m2": 15.0, "asymmetry": 0.58, "Vzz_axis": "at 14° to its shortest bond (to Ag)", "isotope": "35Cl", "quadrupole_coupling_size_MHz": 29.7, "highest_NQR_line_MHz": 15.7}, "Cl2": {"Vzz_1e21_V_per_m2": -6.58, "asymmetry": 0.69, "Vzz_axis": "at 88° to its shortest bond (to Ag)", "isotope": "35Cl", "quadrupole_coupling_size_MHz": 13.0, "highest_NQR_line_MHz": 6.99}}}, "ground_state": {"method": "r²SCAN+U", "program": "dft", "energy_above_hull_meV_per_atom": 22, "magnetic_order": "ferromagnetic", "kind_of_order_is_decided_in_this_method": false}, "notes_on_the_results": {"notes": ["In 10²¹ V/m², Vzz comes out as −0.8 (asymmetry 0.00) at Np. That isn't given as a value, since the f shell may be partly filled, and this calculation can't be relied on for which of its orbitals are filled.", "By Löwdin's projections, Cl1's p orbital along the axis of Vzz holds 1.70 electrons, and the two across it 1.92 each on average; Cl2's p orbital along the axis of Vzz holds 1.88 electrons, and the two across it 1.77 each on average. These counts move charge from anions to cations, so they compare only between sites with like neighbours, and to about 0.03 electron. In our tests such counts followed large changes of a gradient, but not always those of about 10%.", "At Ag, a coarser mesh of k-points may change the gradient by up to a quarter, or by 0.04 × 10²¹ V/m² where it is small.", "The remaining notes are on the crystal's structure and ground state.", "The magnetic order is undecided, since the lowest states are too close to rank with confidence. The spins lie 7.8 Å or more apart and hardly couple, so they would be paramagnetic at all but the lowest temperatures.", "The electrons with a U may settle in several states, and this is the lowest that a search found in this cell.", "The ground state's Fermi level lies about 0.3 eV below a gap of about 1.0 eV, with 2 holes between them for every 19 atoms.", "The crystal comes out as a metal with its U, which suits insulators: a U favours moments, and an order of charges or orbitals that would open a gap can be missed."]}, "run_times": {"this_property": ["r²SCAN+U single point with electric field gradients, 2 runs (19 atoms, spin-polarised): 98 s (196 k-points) and 4.2 min (432 k-points) on 16 vCPUs (Intel Xeon).", "r²SCAN+U single point (19 atoms, 196 k-points, spin-polarised): 2.1 min on 16 vCPUs (Intel Xeon).", "Together these used 2.1 vCPU-hours."]}}